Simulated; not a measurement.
{"formula": "Y2Ni3P", "space_group": "Fmmm", "property": "electric field gradients and quadrupole couplings", "method": {"name": "r²SCAN", "program": "our DFT code", "known_error": "In our tests on 74 crystals, 83 quadrupole couplings of various elements lay typically 10% from the measured ones, and within 25% four times in five, though small ones can be far off."}, "notes": ["The gradients are for atoms at rest. Vzz is the tensor's principal value of largest size. A coupling is the size of eQVzz/h, for the isotope's tabulated quadrupole moment Q (Stone, IAEA, INDC(NDS)-0833, 2021). A site's number counts its element's sites in the structure's order."], "caution": "Some of these results are doubtful; see the notes after them.", "structure": {"cell": {"a": 7.585, "b": 7.904, "c": 13.586}, "sites": [["Y", "8f", 0.25, 0.25, 0.25], ["Y", "8g", 0.2396, 0, 0], ["Ni", "8i", 0, 0, 0.1712], ["Ni", "16m", 0, 0.2425, 0.4141], ["P", "8i", 0, 0, 0.3336]], "relaxed_in": "r²SCAN", "starting_structure": "a guess, made by putting other elements into a known structure and scaling its cell"}, "values": {"sites": {"Y1": {"Vzz_1e21_V_per_m2": -4.15, "asymmetry": 0.04}, "Y2": {"Vzz_1e21_V_per_m2": -4.45, "asymmetry": 0.16}, "Ni1": {"Vzz_1e21_V_per_m2": -3.12, "asymmetry": 0.68, "Vzz_axis": "along c (towards a neighbouring P)", "isotope": "61Ni", "quadrupole_coupling_size_MHz": 12.2, "highest_NQR_line_MHz": 6.58}, "Ni2": {"Vzz_1e21_V_per_m2": -3.33, "asymmetry": 0.85, "Vzz_axis": "towards a neighbouring P", "isotope": "61Ni", "quadrupole_coupling_size_MHz": 13.0, "highest_NQR_line_MHz": 7.27}, "P": {"Vzz_1e21_V_per_m2": 0.1, "asymmetry": 0.53}}}, "ground_state": {"method": "r²SCAN", "program": "our DFT code", "energy_above_hull_meV_per_atom": 94, "magnetic_order": "none"}, "notes_on_the_results": {"notes": ["By Löwdin's projections, Ni1's d orbitals hold 8.91 electrons, and dxy + dx²−y² − (dxz + dyz)/2 − dz² is +0.12, with z along the axis of Vzz; Ni2's d orbitals hold 8.89 electrons, and dxy + dx²−y² − (dxz + dyz)/2 − dz² is +0.11, with z along the axis of Vzz. These counts move charge from anions to cations, so they compare only between sites with like neighbours, and to about 0.03 electron. A positive imbalance makes Vzz more positive, but uneven p orbitals, which aren't counted, often outweigh it.", "The gradient at Ni1 and Ni2 is less sure than the known error says. In our repeats of gradients over 0.3 × 10²¹ V/m² that passed our other checks, our DFT code's and VASP's sizes differed by over a quarter at 17 of 48 sites of Ni and 12 of 44 of Ir, against 4% of all others.", "At Y1, Y2 and P, a coarser mesh of k-points may change the gradient by up to a quarter, or by 0.04 × 10²¹ V/m² where it is small.", "Where the asymmetry is near 1, Vzz's sign and axis say little."]}, "run_times": {"this_property": ["Our DFT code, r²SCAN single point with electric field gradients, 2 runs (12 atoms): 17 s (972 k-points) and 17 s (512 k-points) on 16 vCPUs.", "Our DFT code, r²SCAN single point (12 atoms, 512 k-points): 16 s on 16 vCPUs (AMD EPYC).", "Together these used 13 vCPU-minutes."]}}